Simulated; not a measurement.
{"formula": "K2AlF5", "space_group": "P4/mmm", "property": "electronic permittivity and Born charges", "method": {"name": "HSE06 perturbation theory, with the ions held, on the structure from r²SCAN", "program": "dft", "known_error": "In our tests of HSE06 on 19 crystals without moments, the electronic permittivity was typically 2% from the measured one, and at worst 35% too low."}, "notes": ["The indices and the reflectance, at normal incidence, hold well below the gap and above the vibrations, and the polarisability is by Clausius and Mossotti's relation. A single permittivity is a mean over directions, and the single index and the reflectance follow from the mean electronic permittivity. The principal indices are listed lowest first, and the birefringence is their spread.", "Tensors have x along a and y in the plane of a and b, and a Born tensor is that of the atom at its site's listed position, with a row for each direction of the field. An element's sites are numbered in the structure's order.", "The structure's stability wasn't tested in HSE06.", "The remaining notes are on the crystal's structure and ground state.", "A real form can lie above another if it is made at high pressure or temperature. DFT can also misrank two forms, as r²SCAN puts rutile above anatase, and hcp Co above bcc.", "The gap of a halide in r²SCAN is typically 25 to 35% too narrow, by our tests."], "caution": "The crystal's structure or ground state is in some doubt; see the notes after the results.", "structure": {"cell": {"a": 5.901, "c": 3.69}, "sites": [["K", "2e", 0, 0.5, 0.5], ["Al", "1a", 0, 0, 0], ["F", "1b", 0, 0, 0.5], ["F", "4j", 0.2142, 0.2142, 0]], "relaxed_in": "r²SCAN", "starting_structure": "a measured one from the Crystallography Open Database"}, "values": {"electronic_permittivity": 1.78, "refractive_index": 1.33, "principal_refractive_indices": [1.327, 1.327, 1.349], "birefringence": 0.022, "reflectance_below_the_gap": 0.021, "electronic_polarisability_Å3_per_formula_unit": 6.34, "electronic_permittivity_tensor": [[1.76, 0, 0], [0, 1.76, 0], [0, 0, 1.82]], "born_charges_e": [{"site": "K", "mean": 1.16, "tensor": [[0.93, 0, 0], [0, 1.33, 0], [0, 0, 1.21]]}, {"site": "Al", "mean": 2.69, "tensor": [[2.55, 0, 0], [0, 2.55, 0], [0, 0, 2.98]]}, {"site": "F1", "mean": -1.05, "tensor": [[-0.74, 0, 0], [0, -0.74, 0], [0, 0, -1.66]]}, {"site": "F2", "mean": -0.99, "tensor": [[-1.02, -0.07, 0], [-0.07, -1.02, 0], [0, 0, -0.93]]}]}, "ground_state": {"method": "r²SCAN", "program": "dft", "energy_above_hull_meV_per_atom": 10, "magnetic_order": "none"}, "notes_on_the_results": {"notes": ["The remaining notes are on the crystal's structure and ground state.", "The crystal lies 10 meV per atom above another structure of this formula, one built by analogy with a form of K₂FeF₅, in space group Pnma."]}, "run_times": {"this_property": ["HSE06 single point (8 atoms, 24 k-points): 6 s on 16 vCPUs (Intel Xeon).", "HSE06 DFPT permittivity and Born charges with their ground state (8 atoms, 24 k-points, further k-points of its own for the field's response): 20 s on 16 vCPUs (Intel Xeon).", "Together these used 6.9 vCPU-minutes."]}}